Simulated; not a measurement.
{"formula": "InPO4", "space_group": "Pnma", "property": "relaxed structure and formation energy", "method": {"name": "r²SCAN", "program": "dft", "known_error": "On oxides and halides in our tests, it missed measured formation enthalpies by 0.07 eV per atom and volumes by 1% on average. Its competing phases and elements may have used any of our builds. Put on one zero, their energies agreed within 0.13 meV per atom in nine of ten, but about one magnetic run in fifty ended in another state."}, "notes": ["A learned potential took the relaxation's first steps, and DFT finished it. No distortion of lower symmetry was looked for, except any that an order of spins or orbitals brings, so the crystal may be unstable against one.", "The hull is built from a list of measured and predicted phases of these elements, in the same method. Most of those were relaxed by a learned potential and then loosely by DFT, which in a few left the potential's cell as it was.", "A label such as O1 counts that element's sites, in the structure's order.", "A real form can lie above another if it is made at high pressure or temperature. DFT can also misrank two forms, as r²SCAN puts rutile above anatase, and hcp Co above bcc.", "The gap in r²SCAN is typically 20 to 30% too narrow, by our tests."], "structure": {"cell": {"a": 8.926, "b": 6.923, "c": 4.829}, "sites": [["In", "4a", 0, 0, 0], ["P", "4c", 0.1774, 0.25, 0.4822], ["O", "4c", 0.1219, 0.25, 0.7877], ["O", "4c", 0.3527, 0.25, 0.4611], ["O", "8d", 0.1256, 0.0639, 0.3459]], "relaxed_in": "r²SCAN", "before_relaxation": {"source": "a calculated one from the Materials Project", "space_group": "Pnma", "cell": {"a": 8.921, "b": 6.925, "c": 4.825}, "sites": [["In", "4a", 0, 0, 0], ["P", "4c", 0.1774, 0.25, 0.4826], ["O", "4c", 0.1222, 0.25, 0.7878], ["O", "4c", 0.3523, 0.25, 0.4614], ["O", "8d", 0.1256, 0.0645, 0.3464]]}}, "values": {"formation_energy_eV_per_atom": -2.247, "energy_above_hull_meV_per_atom": 6, "cohesive_energy_eV_per_atom": 5.1, "band_gap_eV": 3.74, "gap_is_direct": false, "least_direct_gap_eV": 3.85, "density_g_per_cm3": 4.67, "volume_Å3_per_atom": 12.43, "magnetic_order": "none", "dimensions_of_bonding": 3, "is_polar": false, "nearest_neighbours_Å": {"P–O": 1.52, "In–O": 2.06}, "neighbours": {"In": "6 O (2 at 2.06, 2 at 2.18 and 2 at 2.29 Å) [InO₆ octahedron, uneven bonds, angles 74 to 106°]", "P": "4 O (2 at 1.52, 1 at 1.56 and 1 at 1.57 Å)", "O1": "1 P at 1.56 Å and 2 In at 2.29 Å", "O2": "1 P at 1.57 Å and 2 In at 2.18 Å", "O3": "1 P at 1.52 Å and 1 In at 2.06 Å (P–O–In 134°)"}, "shortest_distances_of_other_pairs_Å": {"In–In": 3.46}, "lowest_mixture_of_other_formulas": [{"formula": "In4(P2O7)3", "space_group": "P2_1/c", "share_of_atoms": 0.861, "formation_energy_eV_per_atom": -2.249, "structure_is_from": "the Materials Project"}, {"formula": "In2O3", "space_group": "Ia-3", "share_of_atoms": 0.139, "formation_energy_eV_per_atom": -1.851, "structure_is_from": "the Materials Project"}], "energy_above_that_mixture_meV_per_atom": -53}, "measured": ["Measured on InPO4 (orthorhombic, Cmcm): band gap 4.5 eV.", "Measured on InPO4 (orthorhombic, Cmcm): density 4.9 g/cm³ (298 K).", "Measured on InPO4 (Cmcm): density 4.9 g/cm³.", "Measured on InPO4 (Cmcm): volume 11.75 Å³/atom (diffraction)."], "notes_on_the_results": {"notes": ["Through its 6 O, In shares edges with 2 In, and corners with 6 P. Through its 4 O, P shares corners with 6 In.", "The formation energy is relative to tetragonal In, black P (measured enthalpies usually start from red P or else from white P, which lies higher) and O₂ molecules.", "The crystal lies 6 meV per atom above another structure of this formula, a measured one (COD 2310636) in space group Cmcm. That structure has a formation energy of −2.253 eV per atom and 12.2 Å³ per atom, and is listed with 12 atoms in its primitive cell. On its own mesh of k-points, that structure's gap is 3.3 eV in r²SCAN.", "The relaxed crystal is itself among the listed phases, one from the Materials Project, and the Materials Project or the COD lists a sample in its space group.", "No moments survive from a start with parallel spins.", "The band gap is indirect, from the zone-boundary point k = (0.5, 0, 0.5) to Γ. The least direct gap lies at Γ. Here k is in the reciprocal axes of the conventional cell."]}, "run_times": {"relaxation_and_ground_state": ["r²SCAN single point, 2 runs (24 atoms): 19 s (36 k-points, spin-polarised) and 22 s (120 k-points) on 4 vCPUs (AMD EPYC).", "r²SCAN relaxation (24 atoms, 36 k-points, 8 steps): 13 s on 16 vCPUs (AMD EPYC).", "r²SCAN single point with band energies, 2 runs (24 atoms, 36 k-points): 8 s (bands at 29 k-points) and 9 s (bands at 69 k-points) on 16 vCPUs (AMD EPYC).", "Together these used 11 vCPU-minutes."]}}